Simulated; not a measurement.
{"formula": "Cs3Sb2Br9", "space_group": "P-3m1", "property": "lattice thermal conductivity", "of": {"temperature_K": 300}, "method": {"name": "the phonons' Boltzmann equation with three-phonon, four-phonon and isotope scattering, and wave-like tunnelling between branches, on forces from r²SCAN+rVV10", "program": "The DFT code, phono3py 4.13 and FourPhonon 1.3, with our own scripts for the force constants", "known_error": "In our tests near 300 K, some in PBEsol, crystals that were too anharmonic for this method or had imaginary modes came out at 0.3 to 4 times the measured value."}, "notes": ["An element's sites are numbered in the order in which the structure lists them.", "Wavevectors q are in the reciprocal axes of the conventional cell.", "The values leave out spin–orbit coupling.", "The remaining notes are on the crystal's structure and ground state.", "The gap of a halide in r²SCAN+rVV10 is typically 25 to 35% too narrow, by our tests.", "With spin–orbit coupling a gap in r²SCAN+rVV10 is usually too narrow, so it needn't be nearer the real one than the gap without."], "caution": "Some of these results are doubtful; see the notes after them.", "structure": {"cell": {"a": 7.829, "c": 9.668}, "sites": [["Cs", "1a", 0, 0, 0], ["Cs", "2d", "1/3", "2/3", 0.3305], ["Sb", "2d", "1/3", "2/3", 0.8087], ["Br", "3e", 0.5, 0, 0], ["Br", "6i", 0.1676, 0.8324, 0.6602]], "relaxed_in": "r²SCAN+rVV10", "starting_structure": "a measured one from the Crystallography Open Database"}, "values": {"conductivity_W_per_m_K": null}, "ground_state": {"method": "r²SCAN+rVV10", "program": "dft", "energy_above_hull_meV_per_atom": 0, "magnetic_order": "none"}, "notes_on_the_results": {"notes": ["The conductivity isn't settled, since at 300 K the calculated widths of its phonons are on average 14.2% of their frequencies, and we trust this perturbation theory only up to 8%. Without four-phonon scattering, whose calculated rates are unsure once they are so high, the mean width would be 9.0%. The fitted force constants give no imaginary phonon.", "The solution itself came to 0.27 W/(m K), as a mean over directions. That and the figures below may be far off, and count as no values. In our tests, crystals that were too anharmonic mostly came out at 0.4 to 0.9 times their measured conductivities, but CuI at 4 times. The force constants were fitted to the forces in 86 randomly displaced supercells, with Born charges found by perturbation theory with r²SCAN.", "By direction, the solution came to 0.26 W/(m K) in the plane of a and b, and 0.28 along c.", "The heat capacity is 1.11 MJ/(m³ K). In displacements as large as classical thermal motion's, the cubic forces are 27% of the harmonic ones. The strongest bonds set that figure, which says little of a loosely held atom. Over all the modes, most of which carry little heat, the phonons' widths are on average 14.2% of their frequencies, and would be 9.0% without four-phonon scattering. Four-phonon collisions make 29% of the scattering of those that carry the heat.", "Half of the heat is carried by phonons below 30 cm⁻¹, and nine tenths below 184, in a spectrum that reaches 209 and whose widest gap runs from 107 to 124. Half is carried by free paths of over 1.4 nm, in modes that hold 3.1% of the heat capacity. Half is carried by phonons that are faster than 1.1 km/s, and half by those that live longer than 1.3 ps. These medians follow whichever modes still carry the heat, so more scattering can raise them.", "By frequency, in steps of 20 cm⁻¹ from zero, the shares of the heat are 37, 21, 7, 5, 2, 1, 2, 5, 7 and 12%, with 2% above 200. By branch, counted from the lowest at each wavevector, the first 6 carry 15, 17, 13, 4, 2 and 2%, and the other 36 together 47%.", "These are the 8 modes with the largest shares of the heat on this mesh of 567 wavevectors, each with its number of equivalent wavevectors, its frequency, speed and lifetime, and their joint share: branch 3 at q = (1/9, 0, 0), ×6, 13 cm⁻¹, 2.3 km/s, 7.8 ps, 5.0%; branch 2 at q = (1/9, 0, 0), ×6, 7 cm⁻¹, 1.4 km/s, 18 ps, 4.0%; branch 1 at q = (1/9, 0, 0), ×6, 7 cm⁻¹, 1.3 km/s, 14 ps, 2.7%; branch 3 at q = (0, 1/9, 1/7), ×6, 17 cm⁻¹, 2.2 km/s, 3.8 ps, 2.0%; branch 3 at q = (0, 0, 1/7), ×2, 13 cm⁻¹, 2.5 km/s, 6.1 ps, 1.5%; branch 1 at q = (1/9, 0, 1/7), ×6, 9 cm⁻¹, 1.2 km/s, 9.4 ps, 1.4%; branch 2 at q = (0, 1/9, 1/7), ×6, 11 cm⁻¹, 1.4 km/s, 7.3 ps, 1.4%; branch 2 at q = (1/9, 0, 1/7), ×6, 10 cm⁻¹, 1.4 km/s, 6.9 ps, 1.4%. The modes nearest Γ also stand for the longer waves that the mesh misses, so their shares, and those of the lowest frequencies, depend on the mesh. The four-phonon rates are sampled at random, so the lifetime and share of a mode that is scattered mostly that way can be far off.", "It would be 25% higher without four-phonon scattering, the same with one isotope of each element, and the same by relaxation times, which treat every collision as resisting the flow. Tunnelling between modes gives 51% of it, or 0.14 W/(m K), which is left out of the shares of the heat above. Our own correction for the longest sound waves, which phono3py's mesh samples poorly, gives 5% of the conductivity. In grains of 100 nm, whose walls scatter every phonon, it is 0.26 W/(m K), or 96% as much. That includes 0.14 W/(m K) of tunnelling, which was calculated again with the walls' scattering added to the modes' widths. Of the heat in those grains, tunnelling aside, half is carried below 32 cm⁻¹ and nine tenths below 184, and the lowest three branches carry 42%. With tunnelling, the conductivity within such a grain is 0.25 W/(m K) along a, 0.25 along b and 0.27 along c. Tunnelling isn't calculated again for the mean values without four-phonon scattering and with one isotope of each element, but is held at 0.14 W/(m K).", "By the fitted force constants, the lowest optical mode at Γ is 25 cm⁻¹, with 89% of its kinetic energy on Br (59% on Br1 and 30% on Br2) and 11% on Cs; and the lowest mode of the waves that double the cell, at A, is 16 cm⁻¹, moving the atoms mostly perpendicular to c, with 62% of its kinetic energy on Br (52% on Br1), 26% on Cs (16% on Cs1) and 12% on Sb. Under 40 cm⁻¹ the fit can be off by tens of cm⁻¹, and can hide a weak instability. A mode can be low because its atoms are heavy, so these shares needn't show which atom is held most loosely.", "At 300 K its phonons are strongly damped. Heat then also shifts their frequencies, which is left out, and can change the value by a third or more.", "A separate calculation of its harmonic spectrum, by frozen waves, found no imaginary mode at its own wavevectors."]}, "run_times": {"this_property": ["Drawing of randomly displaced supercells: 1 s on 4 vCPUs (AMD EPYC).", "r²SCAN+rVV10 single point, 74 runs: from 6 s (56 atoms, 2 k-points) to 19 s (70 atoms, 4 k-points) on 16 vCPUs (AMD EPYC), summing to 12 min.", "r²SCAN+rVV10 single point, 16 runs: from 13 s (42 atoms, 1 k-point) to 20 s (56 atoms, 1 k-point) on 4 vCPUs (AMD EPYC), summing to 4.3 min.", "r²SCAN DFPT permittivity and Born charges with their ground state (14 atoms, 36 k-points, further k-points of its own for the field's response): 20 s on 16 vCPUs (AMD EPYC).", "phono3py and FourPhonon, phonon Boltzmann transport with three-phonon scattering and randomly sampled four-phonon processes, after a fit of force constants to given forces (14 atoms, 567 three-phonon q-points): 3.6 min on 16 vCPUs (AMD EPYC).", "Together these used 4.7 vCPU-hours."]}}